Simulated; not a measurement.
{"formula": "Tb3Cu3Sb4", "space_group": "I-43d", "property": "point defect", "of": {"defect": "Cu on Tb's site"}, "method": {"name": "DD-RSH-CAM supercell at one k-point, with the atoms held where r²SCAN left them after a search in PBEsol, and corrected for its size", "program": "VASP 6.6.1, with our DFT code for the band gap and the permittivities, and pydefect 0.10.1 for the correction"}, "notes": ["Charges from 0 to −4 were calculated, in a supercell of 60 atoms whose images lie 9.6 Å apart. There, at one mean-value k-point, away from Γ, VASP relaxed 17 defect structures with PBEsol, and then, with r²SCAN, the best at each charge that the defect held. A relaxation stops, often at its first step in the second functional, once it is predicted to gain under 4 meV more in the first or 8 meV in the second, and that gain is counted. One that runs out of steps may have up to 50 meV left. The size correction (after Kumagai and Oba) uses a static permittivity of 27, from our DFT code's perturbation theory with r²SCAN. That functional gives this crystal a direct gap of only 0.46 eV, so the permittivity is a rough one, from a coarse k-mesh that avoids the points of high symmetry.", "Each charge's spin was chosen at a k-point that splits degenerate levels, and in PBEsol unless another came close there, so a higher one may be the true one. Only the nearest neighbours are listed, so longer bonds may be left out.", "A shallow level's depth isn't the hybrid's own, since the model takes its mass and permittivity from the study in r²SCAN.", "The remaining notes are on the crystal's structure and ground state.", "Tb is calculated as trivalent, with its 4f electrons held in the core, so their moment and levels are left out. Its PAW file is pslibrary's, regenerated with an added f projector that was set by agreement with VASP.", "With spin–orbit coupling a gap in r²SCAN is usually too narrow, so it needn't be nearer the real one than the gap without.", "The ground state's values with spin–orbit coupling are our DFT code's without it, plus the changes that VASP finds in r²SCAN, since our DFT code can't add it with our PAW files that hold 4f electrons in the core."], "caution": "Some of these results are doubtful; see the notes after them.", "structure": {"cell": {"a": 9.564}, "sites": [["Tb", "12a", 0.375, 0, 0.25], ["Cu", "12b", 0.875, 0, 0.25], ["Sb", "16c", 0.0787, 0.0787, 0.0787]], "relaxed_in": "r²SCAN", "starting_structure": "a calculated one from the Materials Project"}, "values": {"host_band_gap_eV": 0.36, "stable_charges": [0, -1, -2], "further_charges_may_be_stable": true, "transition_levels": [{"charges": "0/-1", "above_valence_band_eV": 0.01, "below_conduction_band_eV": 0.35, "kind": "shallow acceptor"}, {"charges": "-1/-2", "above_valence_band_eV": 0.05, "below_conduction_band_eV": 0.31, "kind": "shallow acceptor"}]}, "ground_state": {"method": "r²SCAN", "program": "our DFT code", "energy_above_hull_meV_per_atom": 0, "magnetic_order_without_4f_moments": "none"}, "notes_on_the_results": {"notes": ["VASP then ran DD-RSH-CAM on two of the defect's structures and on the perfect cell, with the atoms held. Those are the states that were stable in r²SCAN or might become so, with any other spin that lay lowest in PBEsol but that neither of the two could hold, and the hybrid hasn't tested any other charge. The valence-band top is the perfect cell's highest level, moved by r²SCAN's step from its k-point to the true top, and the gap of 0.4 eV is DD-RSH-CAM's by our DFT code. These values leave out spin–orbit coupling, which narrows the ground state's gap by 0.10 eV. The 4f electrons of Tb are held in the core, so any band edge, level or trapping that they would bring is left out. DD-RSH-CAM's share of exact exchange falls from 100% at short range to 4% at long range, which is the inverse of the crystal's electronic permittivity, and is half way between at 0.4 Å. In our tests DD-RSH-CAM gives Cu₂O its measured gap, but makes those of CuCl, CuBr and CuI 0.5 to 0.8 eV too wide.", "As the Fermi level rises through the gap, the defect's charge goes from 0 to −1, then −2. (0/−1) is shallow: no deeper state of its hole was found, and a hydrogen-like model with a calculated band mass of 0.72 free-electron masses binds it by roughly 0.013 eV. (−1/−2) is shallow: no deeper state of its hole was found, and a hydrogen-like model with a calculated band mass of 0.72 free-electron masses binds it by roughly 0.053 eV. No positive state was found to be stable in the gap.", "Counting from the valence-band top, the study from r²SCAN's energies, in HSE06's gap of 0.6 eV, has (0/−1) shallow, about 0.013 eV from the valence-band top by a hydrogen-like model; (−1/−2) shallow, about 0.053 eV from the valence-band top by a hydrogen-like model.", "At a charge of −2, it has 4 Sb at 2.48 to 3.35 Å and 3 Cu at 2.55 to 2.98 Å, where Tb had 4 Cu at 2.93 Å and 8 Sb at 3.26 to 3.36 Å (of which 1 Cu is now 4.34 Å away and 4 Sb are now 4.01 to 4.71 Å away), and lies 1.5 Å off the site.", "In DD-RSH-CAM some of the charge is in a band at a charge of −1, so that state is left out.", "Where Cu has a partly filled d or f shell, its levels are less sure, since its structures and spins come from semilocal functionals, and a hybrid too can misplace such a shell. No run was made at a positive charge, since the search stops where PBEsol shows no level of the defect's own for more holes, so such a state isn't ruled out.", "These further numbers aren't settled. A state at a charge of −1 isn't counted, since some of the charge is in a band. If it is counted, then by DD-RSH-CAM's own states, at −1 and −2, (−1/−2) lies 0.16 eV above the valence-band top. The energy of so spread a hole depends on the cell. At its one k-point, the perfect crystal's highest filled level lies 0.14 eV below the valence-band top, and the hole gains up to 0.08 eV by exchange with itself.", "The remaining notes are on the crystal's structure and ground state.", "The ground state's band edges weren't searched for again with spin–orbit coupling, so its gap with that may be too wide.", "Without spin–orbit coupling, a narrow gap in r²SCAN of a compound of Sb, Te, Hg or Tl can be too wide as well as too narrow."], "on_the_method": {"known_error": "This sort of defect wasn't checked systematically, but donors' levels deeper than 0.1 eV were 0.4 eV from measured ones on average, and anion vacancies' 0.2 eV."}}, "run_times": {"this_property": ["Our DFT code, r²SCAN DFPT permittivity and Born charges with their ground state, 2 runs (20 atoms): 3.7 min (5×5×5 k-mesh, 10×10×10 k-mesh for the field's response in a reduced basis) and 4.4 min (3×3×3 k-mesh) on 16 vCPUs (AMD EPYC).", "Our DFT code, RPA@r²SCAN dielectric matrix at one q-point with its ground state (20 atoms, 1 k-point, 1,825 empty bands, 150 eV screening cutoff): 74 s on 16 vCPUs (Intel Xeon).", "Our DFT code, DD-RSH-CAM single point (20 atoms, 32 k-points): 2.6 min on 16 vCPUs (AMD EPYC).", "Our DFT code, DD-RSH-CAM's screened stand-in single point with band energies (20 atoms, 32 k-points, bands at 1 k-point): 2.3 min on 16 vCPUs (AMD EPYC).", "Our DFT code, r²SCAN single point (20 atoms, 3×3×3 k-mesh): 27 s on 4 vCPUs (Intel Xeon).", "Our DFT code, HSE06 single point with band energies (20 atoms, 32 k-points, bands at 1 k-point): 5.8 min on 16 vCPUs (Intel Xeon).", "Our DFT code, r²SCAN single point with band energies (20 atoms, 4×4×4 k-mesh, bands at 4 k-points): 62 s on 4 vCPUs (Intel Xeon).", "Our DFT code, r²SCAN DFPT Γ-point phonons with their ground state (20 atoms, 3×3×3 k-mesh): 13 min on 16 vCPUs (AMD EPYC).", "pydefect, finite-size charge corrections, 17 runs: 2 to 3 s each on 4 vCPUs, summing to 36 s.", "Its runs, timed or not, include those on the perfect crystal, and the semilocal search for the defect's structures."]}}